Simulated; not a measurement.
{"formula": "V2AlC", "space_group": "P6_3/mmc", "property": "the optical frequencies, with the atoms that move in each", "method": {"name": "lattice dynamics at Γ, starting from the crystal as relaxed in rVV10", "program": "VASP 6.6.1", "run_in": "rVV10", "as_run": ["VASP calculated the vibrations at Γ from displacements in rVV10, for the relaxed crystal."], "in_general": "The harmonic frequencies at the zone centre of the primitive cell are calculated in the ground state's own method and magnetic order, for a metal or an insulator. They leave out the longitudinal shift, anharmonicity and the rest of the zone, so they can't show that a crystal is stable. Against 15 or more crystals' measurements, r²SCAN's and HSE06's highest frequency was typically 2 or 3% off, more if soft. Our DFT code gives the force constants, or VASP the forces on displaced atoms, from which our own scripts take them. The scripts impose the crystal's symmetry and the acoustic sum rule, and find the modes."}, "notes": ["VASP calculated the vibrations at Γ from displacements in rVV10, for the relaxed crystal."], "structure": {"cell": {"a": 2.913, "c": 13.165}, "sites": [["V", "4f", "1/3", "2/3", 0.5861], ["Al", "2c", "1/3", "2/3", 0.25], ["C", "2a", 0, 0, 0]], "relaxed_in": "rVV10", "starting_structure": "a calculated one from the Materials Project"}, "values": {"lowest_optical_vibration_at_Γ_in_cm⁻¹": 109, "highest_vibration_at_Γ_without_the_longitudinal_shift_in_cm⁻¹": 679}, "notes_on_the_results": {"notes": ["Optical vibrations at Γ in cm⁻¹, each with the element that has the largest share of its kinetic energy: 109 (×2, 90% V), 158 (×2, 86% Al), 164 (90% V), 193 (×2, 81% Al), 250 (×2, 100% V), 252 (×2, 86% V), 258 (61% Al), 353 (100% V), 356 (81% Al), 393 (61% V), 641 (90% C), 642 (90% C), 679 (×2, 90% C), 679 (×2, 90% C).", "Each element's frequency in cm⁻¹, if one of its atoms moved in every primitive cell, all in step, with the other atoms held, as a root mean square over sites and directions: V 265, Al 232 and C 633. That leaves out the forces between an atom and its own copies, the nearest 2.9 Å away, so an atom that moved alone could be far faster. The root mean square of all the frequencies at Γ, with the three acoustic ones as zero, is 386 cm⁻¹."]}, "run_times": {"this_calculation": ["VASP, rVV10 forces in one displaced cell for Γ phonons, 5 runs (8 atoms, 1,156 k-points): 3.0 to 9.3 min each on 16 vCPUs, summing to 29 min."]}}